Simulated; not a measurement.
{"formula": "PrZn", "space_group": "Pm-3m", "property": "Bader charges", "method": {"name": "r²SCAN, with Bader's analysis of the density", "program": "our DFT code", "known_error": "In our tests on ten compounds of lanthanides with 4f in the core, our DFT code's charge on the lanthanide was 0.03 to 0.08 e higher than VASP's, and no other element's differed by more."}, "notes": ["A Bader charge is not an oxidation state: in a salt it's usually smaller, and in an alloy it also counts how the atoms share the space.", "Our own script averages the atoms' charges, and gives any maximum of the density on a bond between two like atoms of a non-metal or metalloid to those atoms.", "Electrons between the atoms, as in an electride, count as an atom's unless the density has a maximum there.", "The remaining notes are on the crystal's structure and ground state.", "Pr is calculated as trivalent, with its 4f electrons held in the core, so their moment and levels are left out. Its PAW file is pslibrary's, regenerated with an added f projector that was set by agreement with VASP."], "structure": {"cell": {"a": 3.701}, "sites": [["Pr", "1a", 0, 0, 0], ["Zn", "1b", 0.5, 0.5, 0.5]], "relaxed_in": "r²SCAN", "starting_structure": "a measured one from the Crystallography Open Database"}, "values": {"mean_charges_e": {"Pr": 1.1, "Zn": -1.1}, "mean_basin_volumes_Å3": {"Pr": 24.3, "Zn": 26.4}}, "ground_state": {"method": "r²SCAN", "program": "our DFT code", "energy_above_hull_meV_per_atom": 0, "magnetic_order_without_4f_moments": "none"}, "run_times": {"this_property": ["Our DFT code, r²SCAN single point with Bader charges (2 atoms, 4,394 k-points): 4 s on 4 vCPUs (AMD EPYC)."]}}